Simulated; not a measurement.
{"formula": "UPoO", "space_group": "P4/nmm", "property": "band gap", "method": {"name": "HSE06, without phonons or spin–orbit coupling", "program": "dft", "known_error": "We have no test on such magnets, and in our tests on four magnetic dioxides of actinides HSE06 missed the measured gap by 0.3 eV on average."}, "notes": ["Spin–orbit coupling, which is left out, may narrow or close this gap.", "In our tests on 27 insulators with polonium, it took 0.7 eV off the gap in the median, and up to 1.5.", "HSE06 with spin–orbit coupling isn't set up here for magnets.", "The remaining notes are on the crystal's structure and ground state.", "One compound that might be among its lowest competing phases, U₁₁Po₂₀ (structure by analogy, space group P4, with 31 atoms in its primitive cell), went uncalculated, so the energy above the hull may be too low.", "Nearly all the compounds of Po from which the hull is built are copies of like elements' compounds, so a missing competing phase is likelier than usual.", "A partly filled 5f shell has several states in r²SCAN, and a calculation can end in one that is up to 0.1 eV per atom above the lowest, with another gap and another ranking of the magnetic orders. In our tests, r²SCAN's volumes for metals with moments on uranium ran from 4% too small to 7% too large.", "DFT can miss strong correlation in the 5f bands of uranium, so the real states at the Fermi level may be quite different.", "Without a U, r²SCAN+rVV10 can turn an insulating oxide or halide with moments into a metal.", "r²SCAN+rVV10 can give a metal moments that are too large, or that the real one lacks, and can choose the wrong order."], "caution": "Some of these results are doubtful; see the notes after them.", "structure": {"origin_choice": 2, "cell": {"a": 3.986, "c": 8.846}, "sites": [["U", "2c", 0.25, 0.25, 0.1391], ["Po", "2c", 0.25, 0.25, 0.6641], ["O", "2a", 0.75, 0.25, 0]], "relaxed_in": "r²SCAN+rVV10", "starting_structure": "a guess, made by putting other elements into another crystal's structure, with its cell estimated from like compounds, by learned potentials and a fit to DFT's volumes"}, "values": {"band_gap_eV": 0.12, "gap_type": "direct", "valence_top_at": "Γ", "conduction_bottom_at": "Γ", "least_direct_gap_eV": 0.12, "band_gap_with_spin_orbit_eV": null}, "ground_state": {"method": "r²SCAN+rVV10", "program": "dft", "energy_above_hull_meV_per_atom": 0, "band_gap_eV": 0.0, "band_gap_with_spin_orbit_eV": 0.0, "magnetic_order": "ferromagnetic", "kind_of_order_is_decided_in_this_method": false}, "notes_on_the_results": {"notes": ["Both edges belong to the majority spin.", "HSE06's state is the lower of two that were found with the d or f orbitals filled differently, by 254 meV per atom.", "The remaining notes are on the crystal's structure and ground state.", "The ground state's moments on uranium are the spins alone, without the orbital moments that spin–orbit coupling brings. The real moments on uranium, and their order, may be quite different, and in many such metals they vanish.", "The magnetic order is undecided, since the lowest states are too close to rank with confidence.", "Spin–orbit coupling takes the ground state's density of states at the Fermi level from 0.21 to 1.06 per eV per atom. So large a change may come from a sharp peak, and is then unreliable."]}, "run_times": {"this_property": ["HSE06 single point with band energies, 7 runs (6 atoms, 147 k-points, spin-polarised): from 4.8 min (bands at 14 k-points) to 19 min (bands at 27 k-points) on 16 vCPUs, summing to 61 min.", "PBEsol+U single point, 3 runs (6 atoms, 16 k-points, spin-polarised): 9 to 28 s each on 4 vCPUs (Intel Xeon), summing to 46 s.", "PBEsol+U search for the lowest filling of the orbitals (6 atoms, 16 k-points, spin-polarised, light settings): 36 s on 4 vCPUs (Intel Xeon).", "Together these used 16 vCPU-hours."]}}